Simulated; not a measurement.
{"formula": "CsBrF6", "space_group": "R-3", "property": "Seebeck coefficient against doping and temperature", "of": {"carriers": "holes"}, "method": {"name": "Boltzmann equation at a constant relaxation time, on HSE06's bands with spin–orbit coupling, as our own script fitted them to its levels and r²SCAN's", "program": "The DFT code and BoltzTraP2 26.3.1", "known_error": "In our only tests with gaps over 1 eV in r²SCAN, on three oxides and TiCoSb, whose gaps reach 2.2 eV, it fell short of all 14 measured coefficients, typically by a third."}, "notes": ["BoltzTraP2 interpolated the bands from 64 k-points that symmetry leaves distinct, and misses further points near the edges by about 1 meV.", "Each mass is that of one parabolic band with as many holes and the same conductivity or Seebeck coefficient.", "The values without an axis are for grains of all orientations side by side.", "While one sign of carrier conducts, the coefficient depends on how the relaxation time changes with energy, and not on its length. The second set of values has scattering in proportion to the density of states, which in doped crystals missed measurements by more, nearly always falling short, and sometimes had the wrong sign.", "Doping only moves the Fermi level in the static crystal's bands, which is crude at 10²¹ per cm³. Phonon drag and polarons are left out, and whether the crystal can be so doped or so heated isn't calculated.", "The remaining notes are on the crystal's structure and ground state.", "The gap of a halide in r²SCAN is typically 25 to 35% too narrow, by our tests."], "caution": "Some of these results are doubtful; see the notes after them.", "structure": {"cell": {"a": 7.886, "c": 8.006}, "sites": [["Cs", "3a", 0, 0, 0], ["Br", "3b", 0, 0, 0.5], ["F", "18f", 0.0521, 0.2139, 0.6377]], "relaxed_in": "r²SCAN", "starting_structure": "a measured one from the Crystallography Open Database"}, "values": {"net_doping_per_cm3": [1e+18, 1e+19, 1e+20, 1e+21], "seebeck_coefficient_microvolt_per_K": {"300 K": [798, 599, 401, 204], "600 K": [830, 631, 432, 231], "900 K": [835, 637, 438, 236]}, "seebeck_coefficient_with_scattering_by_density_of_states_microvolt_per_K": {"300 K": [790, 592, 395, 217], "600 K": [886, 688, 490, 294], "900 K": [890, 691, 492, 292]}, "seebeck_coefficient_by_axis_microvolt_per_K": {"a": {"300 K": [795, 597, 399, 202], "600 K": [828, 630, 431, 230], "900 K": [835, 636, 438, 235]}, "c": {"300 K": [807, 609, 411, 213], "600 K": [834, 636, 437, 235], "900 K": [838, 640, 441, 238]}}, "conductivity_over_relaxation_time_1e18_per_ohm_m_s": {"300 K": [0.0025, 0.025, 0.25, 2.2], "600 K": [0.0014, 0.014, 0.14, 1.3], "900 K": [0.0011, 0.011, 0.1, 0.99]}, "conductivity_over_relaxation_time_by_axis_1e18_per_ohm_m_s": {"a": {"300 K": [0.003, 0.03, 0.3, 2.7], "600 K": [0.0017, 0.017, 0.17, 1.6], "900 K": [0.0013, 0.013, 0.12, 1.2]}, "c": {"300 K": [0.0014, 0.014, 0.14, 1.3], "600 K": [0.00088, 0.0088, 0.087, 0.82], "900 K": [0.00065, 0.0065, 0.065, 0.62]}}, "fermi_level_below_the_valence_band_top_eV": {"300 K": [-0.19, -0.13, -0.07, -0.01], "600 K": [-0.43, -0.31, -0.19, -0.07], "900 K": [-0.68, -0.5, -0.32, -0.13]}, "conductivity_mass_in_electron_masses": {"300 K": [11, 11, 11, 13], "600 K": [20, 20, 20, 21], "900 K": [27, 27, 27, 28]}, "seebeck_mass_in_electron_masses": {"300 K": [11, 11, 10, 9.9], "600 K": [6.8, 6.8, 6.7, 6.3], "900 K": [4.7, 4.7, 4.7, 4.3]}, "highest_power_factor_over_relaxation_time_1e10_W_per_m_K2_s": {"300 K": 9.2, "600 K": 7.2, "900 K": 5.5}, "doping_at_that_power_factor_per_cm3": {"300 K": 1e+21, "600 K": 1e+21, "900 K": 1e+21}, "seebeck_coefficient_at_that_power_factor_microvolt_per_K": {"300 K": 204, "600 K": 231, "900 K": 236}, "gap_of_these_bands_eV": 5.03}, "ground_state": {"method": "r²SCAN", "program": "dft", "energy_above_hull_meV_per_atom": 0, "magnetic_order": "none"}, "notes_on_the_results": {"notes": ["The holes are so heavy that they may hop rather than move in bands, which the calculation assumes.", "The bands are r²SCAN's, corrected by a fit to HSE06's own levels at 53 k-points. Near the edges the fit misses a point that is left out of it by about 1 meV, on average.", "The bands have a gap of 5.03 eV, against a gap of 4.12 eV in r²SCAN with spin–orbit coupling.", "Within 0.3 eV of their top, the valence bands have maxima at the zone-boundary point k = (0.5, 0, 0.5) (3 valleys). Here k is in the reciprocal axes of the conventional cell. Valleys with a barrier of under 15 meV between them count as one.", "The highest power factor is sought among the dopings of 10¹⁷ to 10²¹ per cm³ that give the coefficient the carriers' own sign, and leave the Fermi level within 0.5 eV of the gap. At 300, 600 and 900 K it is still rising at one of those limits."]}, "run_times": {"this_property": ["r²SCAN+SOC single point with band energies, 3 runs (8 atoms, 81 k-points): from 6 s (bands at 12 k-points) to 9 s (bands at 50 k-points) on 16 vCPUs (AMD EPYC), summing to 23 s.", "r²SCAN+SOC single point with band energies (8 atoms, 81 k-points, bands at 4 k-points): 6 s on 4 vCPUs (AMD EPYC).", "Gaussian-process model of a hybrid's correction to the bands, 3 runs: 1 s each on 4 vCPUs (AMD EPYC), summing to 3 s.", "HSE06+SOC single point with band energies, 2 runs (8 atoms, 54 k-points, light settings): 67 s (bands at 18 k-points) and 75 s (bands at 23 k-points) on 16 vCPUs (AMD EPYC).", "BoltzTraP2, band interpolation and Boltzmann transport (8 atoms, 4 bands, 64 irreducible k-points): 4 s on 4 vCPUs (AMD EPYC).", "BoltzTraP2, band interpolation and search for valleys (8 atoms, 4 bands, 64 irreducible k-points): 2 s on 4 vCPUs (AMD EPYC).", "Together these used 45 vCPU-minutes."]}}